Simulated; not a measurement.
{"property": "the formation energy and dipole of a step, from a vicinal face", "crystal": "fcc Rh", "terrace": "(111)", "step": "the A step (close-packed, with a square microfacet)", "vicinal_face": "(112)", "PBEsol_sizes_ang": {"terraces' width": 6.16, "step's period": 2.67, "step's height": 2.18}, "series": ["The A step (close-packed, with a square microfacet) on Rh(111), by the terraces' width", "The A step (close-packed, with a square microfacet) between (111) terraces, on the (112) faces of fcc crystals, by the crystal"], "method": "Plane-wave PAW DFT in VASP 6.6.1, in r²SCAN+rVV10, PBEsol, RPBE and LDA, with the dataset Rh (made for PBE), a cutoff of 400 eV and 0.3 eV of first-order Methfessel–Paxton smearing, from which the energies are extrapolated to none. In rVV10, b is 11.95. PBEsol relaxed the atoms, keeping their symmetry, until no force passed 0.010 eV/Å, with rough real-space projectors and 48 k-points in the whole zone. Each method's energy is a single point on that structure, stretched to the method's own bulk lattice, on 220 k-points in PBEsol and as dense a mesh in the others. Each slab's energy includes a small correction for the truncation of its Ewald sum. The runs have no spin. There is no spin–orbit, zero-point or thermal term. No reconstruction was tried, though some real faces and edges have one.", "definitions": "A vicinal face is a regular staircase of terraces and steps, each one layer high. The step's energy is the face's energy less that of its terraces, for each period or length of step, so it includes the steps' interaction at this spacing. The terraces' part is read from a straight line through the energies of relaxed flat slabs of 4 to 12 layers, whose single points have 1764 k-points, at as many Rh atoms for the area projected on the terrace. That fit, and the mean that gives the terrace's work function, weight the thicker slabs more. The dipole is the fall in the work function from the flat terrace's, times the face's area for each period of step and the vacuum's permittivity, and is positive with its positive end outward. Each slab was cut from the bulk crystal with a centre of inversion, so that its two faces are alike, and no atom is held. Lengths are in Å, and atoms are listed from the outermost in. Neighbours are those within 3.20 Å as cut. An atom's move and the mean change in its distances to them are from the slab as cut. Its d centre is the mean energy of its filled d states, relative to the Fermi level.", "known_errors": "This method missed our check against 13 measured step energies, some of which are free energies at high temperature. r²SCAN+rVV10's median error was 17% (PBEsol 11%, LDA 14%, RPBE 41%), within our mark of 20%, but only 61% of clearly different pairs came in the right order, where we asked for 80%. Its eight values on Cu, Ag, Pt and Pb were all within 20%, and two on TiN(100) within 31%. On Nb(110) it was five times the measured value, whose surface probably held oxygen. Its dipoles were 28% under the measured one on Cu(111), and 76% under on Pt(111). In PBEsol tests, steps' energies on Cu(111), Cu(100), Ru(0001), Mo(110) and Ir(111) stayed within ±1.5% in slabs 16 to 24 Å thick. Al's were up to 17% higher at 18 Å than at 24 Å with a denser k-mesh and wider smearing, and their dipoles were up to 3.5 times as large, or of the other sign. From 24 to 36 Å, four of Al's then stayed within ±3%, though their dipoles still moved by 10 to 28%. One on Ir(110) varied by ±9% from 18 to 30 Å, one on Pb(100) by ±10% from 18 to 24 Å, and one on Pb(111) by ±13% from 18 to 36 Å. On wide terraces of Cu and Ag, a k-mesh 1.7 times as dense each way moved them by 1 to 3%. Relaxing in each method moved those on Cu, Ru, Mo and TiN(100) by at most 0.5%. None of 13 steps found a lower structure when shaken in a cell twice as long.", "step_energy_meV_per_period": {"r²SCAN+rVV10": 570, "PBEsol": 574, "RPBE": 455, "LDA": 605}, "step_energy_meV_per_ang": {"r²SCAN+rVV10": 212.5, "PBEsol": 215.1, "RPBE": 167.1, "LDA": 227.7}, "agreement": "The methods agree on its sign, and their range is 27% of their mean.", "changes_in_PBEsol's_energy_per_period_in_numerical_checks": {"a slab about 13 Å thick in place of 18": "-14 meV (2%)", "a k-mesh about 1.25 times as coarse each way": "-2 meV (0%)", "the two flat slabs of the nearest thicknesses in place of the line through all": "-2 meV (0%)"}, "trial_with_spin": "In r²SCAN+rVV10, on the relaxation's k-mesh and begun with 1 μB on each transition-metal atom, the thinner slab kept no moment over 0.05 μB.", "vicinal_face's_surface_energy_J_per_m2": {"r²SCAN+rVV10": 2.983, "PBEsol": 2.832, "RPBE": 2.115, "LDA": 3.034}, "vicinal_face's_work_function_eV": {"PBEsol": 4.98, "RPBE": 4.68, "LDA": 5.25}, "step_dipole_debye_per_period": {"PBEsol": 0.142, "RPBE": 0.136, "LDA": 0.136}, "left_out": "That work function and the dipole aren't given in r²SCAN+rVV10, where the runs met their tolerance on the energy before the densities had settled enough for those.", "change_in_PBEsol's_dipole_on_the_thinner_slab": "+0.006 debye (4%)", "in_PBEsol": {"missing_neighbours_per_period_beyond_the_terraces'": 2.0, "estimate_from_the_terrace's_energy_and_square_roots_of_neighbour_counts_meV_per_period": 703, "fall_in_the_step's_energy_by_relaxation_meV_per_period": 69, "slab": {"face": "(112)", "atoms": {"Rh": 22}, "thickness_in_the_terrace's_layers": 8.2, "cell_ang": [[2.669, 0.0, 0.0], [0.0, 6.537, 0.0], [0.0, 0.0, 28.2]], "upper_face's_atoms_that_lack_neighbours": ["Rh at 2.00 3.21 22.06; 7 neighbours; moved by +0.00 -0.06 -0.13; bonds -1.8%; d centre -2.30 eV", "Rh at 0.67 1.08 21.35; 9 neighbours; moved by +0.00 -0.01 -0.07; bonds -1.2%; d centre -2.67 eV", "Rh at 2.00 5.46 20.70; 10 neighbours; moved by +0.00 +0.01 +0.05; bonds -0.1%; d centre -2.69 eV"]}}, "terrace's_surface_energy_J_per_m2": {"r²SCAN+rVV10": 2.615, "PBEsol": 2.445, "RPBE": 1.817, "LDA": 2.623}, "terrace's_work_function_eV": {"r²SCAN+rVV10": 5.23, "PBEsol": 5.29, "RPBE": 4.96, "LDA": 5.54}, "bulk_lattices_ang": {"r²SCAN+rVV10": {"a": 3.795}, "PBEsol": {"a": 3.774}, "RPBE": {"a": 3.848}, "LDA": {"a": 3.754}}, "run_times": ["r²SCAN+rVV10 fit of a bulk lattice, in VASP (1 atoms): 94 s on 16 vCPUs (AMD EPYC).", "PBEsol fit of a bulk lattice, in VASP (1 atoms): 28 s on 16 vCPUs (Intel Xeon).", "RPBE fit of a bulk lattice, in VASP (1 atoms): 28 s on 16 vCPUs (AMD EPYC).", "LDA fit of a bulk lattice, in VASP (1 atoms): 46 s on 16 vCPUs (AMD EPYC).", "PBEsol relaxation of a slab, in VASP, 11 runs (4 to 22 atoms): 37 to 699 s each on 16 vCPUs (AMD EPYC).", "r²SCAN+rVV10 single point of a slab, in VASP, 12 runs (4 to 22 atoms): 109 to 1,032 s each on 16 vCPUs (AMD EPYC, Intel Xeon).", "PBEsol single point of a slab, in VASP, 12 runs (4 to 22 atoms): 33 to 810 s each on 16 vCPUs (AMD EPYC, Intel Xeon).", "RPBE single point of a slab, in VASP, 10 runs (4 to 22 atoms): 57 to 615 s each on 16 vCPUs (AMD EPYC, Intel Xeon).", "LDA single point of a slab, in VASP, 10 runs (4 to 22 atoms): 38 to 516 s each on 16 vCPUs (AMD EPYC)."]}